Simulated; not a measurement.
{"formula": "Hf2CoRh", "space_group": "P4/mmm", "property": "electric field gradients and quadrupole couplings", "method": {"name": "r²SCAN", "program": "dft", "known_error": "In our tests on 74 crystals, none a known magnet or with a U, 83 quadrupole couplings lay typically 10% from the measured ones, but small ones can be far off, and in four salts with nearly degenerate d orbitals Fe's Mössbauer splittings were mostly 1.6 to 3 times too large."}, "notes": ["The gradients are for atoms at rest. Vzz is the tensor's principal value of largest size. A coupling is the size of eQVzz/h, for the isotope's tabulated quadrupole moment Q (Stone, IAEA, INDC(NDS)-0833, 2021).", "Spin–orbit coupling is left out, which can move the gradients at and beside Hf. In our tests it moved some heavy elements' by next to nothing, and Bi's in Bi₂Se₃ by over half.", "The gradients are those of the magnetic state, whose order, uneven filling of the orbitals or slight distortion can give a site a gradient or an asymmetry that the structure's symmetry forbids. Where it makes a site's atoms differ, the largest is given. An NQR line leaves out the hyperfine field of that order, which would split it.", "The remaining notes are on the crystal's structure and ground state.", "r²SCAN puts the magnetic metals Cr, Fe and Co too low in energy beside many of their compounds, so one that has been made can seem unstable, most of all where that element is among its competing phases.", "r²SCAN can give a metal moments that are too large, or that the real one lacks, and can choose the wrong order."], "caution": "Some of these results are doubtful; see the notes after them.", "values": {"sites": {"Hf": {"Vzz_1e21_V_per_m2": 3.01, "asymmetry": 0.8, "isotope": "177Hf", "quadrupole_coupling_size_MHz": 245, "highest_NQR_line_MHz": 49.0}, "Co": {"Vzz_1e21_V_per_m2": -1.67, "asymmetry": 0.0, "Vzz_axis": "along c", "isotope": "59Co", "quadrupole_coupling_size_MHz": 16.9, "highest_NQR_line_MHz": 3.62}, "Rh": {"Vzz_1e21_V_per_m2": 3.61, "asymmetry": 0.0}}}, "structure": {"cell": {"a": 4.533, "c": 3.249}, "sites": [["Hf", "2e", 0, 0.5, 0.5], ["Co", "1a", 0, 0, 0], ["Rh", "1c", 0.5, 0.5, 0]], "relaxed_in": "r²SCAN", "starting_structure": "a calculated one from the Alexandria database"}, "ground_state": {"method": "r²SCAN", "program": "dft", "energy_above_hull_meV_per_atom": 38, "magnetic_order": "ferromagnetic"}, "notes_on_the_results": {"notes": ["By Löwdin's projections, Co's d orbitals hold 7.75 electrons, and dxy + dx²−y² − (dxz + dyz)/2 − dz² is +0.01, with z along the axis of Vzz. These counts move charge from anions to cations, so they compare only between sites with like neighbours, and to about 0.03 electron. A positive imbalance makes Vzz more positive, but uneven p orbitals, which aren't counted, often outweigh it.", "At Hf and Rh, a coarser mesh of k-points may change the gradient by up to a quarter, or by 0.04 × 10²¹ V/m² where it is small."]}, "run_times": {"this_property": ["r²SCAN single point with electric field gradients, 2 runs (4 atoms, spin-polarised): 57 s (5,746 k-points) and 2.8 min (14,994 k-points) on 16 vCPUs (Intel Xeon).", "r²SCAN single point (4 atoms, 3,146 k-points, spin-polarised): 3.2 min on 4 vCPUs (Intel Xeon).", "Together these used 73 vCPU-minutes."]}}